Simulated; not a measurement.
{"series": "TiF2* → TiF* + F*, on the clean faces of conductors", "what_changes": "the face", "about": "These values are gathered from the members' own records, and the series may have further members that aren't given here. A pair of members is compared in the methods that have both. The methods disagree on it if two put it in opposite orders, each by more than any stated margin, and it's otherwise too close to tell if one is within that margin. Signs are counted likewise. A percentage is null where the mean size is within the margin. Agreement between methods doesn't show that they're right.", "quantities": [{"quantity": "the reaction's energy, in eV", "methods_and_checks": ["Plane-wave PAW DFT. rev-vdW-DF2 made the structures and vibrations, from starts that learned potentials proposed, and r²SCAN+rVV10, optB88-vdW and RPBE are single points on those structures. optB88-vdW is close kin to rev-vdW-DF2, so their agreement shows little, and RPBE has no dispersion, so it binds large fragments too weakly. A star marks what is adsorbed. Each fragment is alone in its cell on a clean face, where a film that grows is crowded and rough. Energies are electronic, with no zero-point energy unless they say so. Against 9 binding energies of H, O and small molecules on Ru, Rh and Ir, derived from measurements, the mean absolute error was 0.33 eV (29% of the mean size) in rev-vdW-DF2, 0.49 (43%) in r²SCAN+rVV10, 0.33 (29%) in optB88-vdW and 0.29 (25%) in RPBE. In rev-vdW-DF2, all of them were too strong. RPBE's error is mostly that of NH₃ and two alkanes, which it binds too weakly or not at all. In rev-vdW-DF2, 7 differences between them of over 0.2 eV (0.61 on average) were 25% off, and 100% had the right sign. So rev-vdW-DF2 missed our pass mark (0.2 eV and 25%, with differences under 50% off and 85% right in sign). Trends between faces are barely tested. No measured case had a halogen, a precursor or a large ligand, or was on Mo or a compound. In all 26 whole reactions that were checked against tabulated enthalpies (of metal halides, carbonyls and RuO₄), all four methods put the way from the gaseous precursor to the film too far uphill, by a mean 1.6 to 1.9 eV a molecule (47% to 57% of the mean size). Their spread doesn't show this error, and how it's shared among the steps is unknown."], "members": [{"member": "Al₃Ti(110)", "rev-vdW-DF2": 0.7, "r²SCAN+rVV10": 0.54, "optB88-vdW": 0.72, "RPBE": 0.44}, {"member": "C49-TiSi₂(021)", "note": "TiF2* moves an atom of the slab by 1.24 Å, so it doesn't simply lie on the face as that was cut.", "rev-vdW-DF2": -0.01, "r²SCAN+rVV10": -0.05, "optB88-vdW": 0.07, "RPBE": -0.1}, {"member": "C54-TiSi₂(111)", "rev-vdW-DF2": 0.03, "r²SCAN+rVV10": 0.07, "optB88-vdW": 0.03, "RPBE": -0.03}, {"member": "C54-TiSi₂(131)", "rev-vdW-DF2": 0.96, "r²SCAN+rVV10": 0.97, "optB88-vdW": 0.93, "RPBE": 0.85}, {"member": "TiN(100)", "rev-vdW-DF2": 1.51, "r²SCAN+rVV10": 1.62, "optB88-vdW": 1.51, "RPBE": 1.22}, {"member": "Ti₅Si₃(0001)", "note": "TiF2* has no spin in r²SCAN+rVV10, which would make the slab a stronger magnet. Its energy includes rev-vdW-DF2's change with spin less the clean slab's, of -0.02 eV. TiF2* had the program's warning on its electronic state: unconfirmed state. TiF* has no spin in r²SCAN+rVV10, which would make the slab a stronger magnet. Its energy includes rev-vdW-DF2's change with spin less the clean slab's, of -0.07 eV. F* has no spin in r²SCAN+rVV10, which would make the slab a stronger magnet. Its energy includes rev-vdW-DF2's change with spin less the clean slab's, of -0.04 eV. F* had the program's warning on its electronic state: changed order, unconfirmed state.", "rev-vdW-DF2": -0.31, "r²SCAN+rVV10": -0.31, "optB88-vdW": -0.29, "RPBE": -0.18}, {"member": "γ-TiAl(110)", "note": "TiF2* has a moment, but r²SCAN+rVV10 would make the whole slab a magnet. So that method ran without spin, and its energy includes rev-vdW-DF2's change with spin, of -0.01 eV. TiF2* has a moment in RPBE that differs from rev-vdW-DF2's by over 2 μB, so that energy may include the slab's own magnetism. TiF* has a moment, but r²SCAN+rVV10 would make the whole slab a magnet. So that method ran without spin, and its energy includes rev-vdW-DF2's change with spin, of -0.01 eV. TiF* has a moment in RPBE that differs from rev-vdW-DF2's by over 2 μB, so that energy may include the slab's own magnetism.", "rev-vdW-DF2": 0.84, "r²SCAN+rVV10": 0.99, "optB88-vdW": 0.85, "RPBE": 0.74}], "agreement": {"margin": 0.05, "all methods but RPBE": {"on_each_member's_sign": {"agree": 5, "disagree": 0, "too_close_to_tell": 2}, "on_each_pair's_order": {"agree": 19, "disagree": 0, "too_close_to_tell": 2}}, "all methods": {"on_each_member's_sign": {"agree": 5, "disagree": 1, "too_close_to_tell": 1}, "on_each_pair's_order": {"agree": 19, "disagree": 0, "too_close_to_tell": 2}}, "r²SCAN+rVV10 against rev-vdW-DF2": {"on_each_member's_sign": {"agree": 5, "disagree": 0, "too_close_to_tell": 2}, "on_each_pair's_order": {"agree": 19, "disagree": 0, "too_close_to_tell": 2}, "mean_difference": 0.0157, "mean_absolute_difference_as_percent_of_the_mean_size": 11.7, "mean_absolute_difference_in_changes_between_members_as_percent_of_their_mean_size": 15.5}, "optB88-vdW against rev-vdW-DF2": {"on_each_member's_sign": {"agree": 5, "disagree": 0, "too_close_to_tell": 2}, "on_each_pair's_order": {"agree": 20, "disagree": 0, "too_close_to_tell": 1}, "mean_difference": 0.0143, "mean_absolute_difference_as_percent_of_the_mean_size": 3.7, "mean_absolute_difference_in_changes_between_members_as_percent_of_their_mean_size": 4.8}, "RPBE against rev-vdW-DF2": {"on_each_member's_sign": {"agree": 5, "disagree": 0, "too_close_to_tell": 2}, "on_each_pair's_order": {"agree": 20, "disagree": 0, "too_close_to_tell": 1}, "mean_difference": -0.111, "mean_absolute_difference_as_percent_of_the_mean_size": 23.9, "mean_absolute_difference_in_changes_between_members_as_percent_of_their_mean_size": 20.5}}}, {"quantity": "the barrier, as the rise from the reactants to the highest of them, the top and the products, in eV", "methods_and_checks": ["Plane-wave PAW DFT. rev-vdW-DF2 made the structures and vibrations, from starts that learned potentials proposed, and r²SCAN+rVV10, optB88-vdW and RPBE are single points on those structures. optB88-vdW is close kin to rev-vdW-DF2, so their agreement shows little, and RPBE has no dispersion, so it binds large fragments too weakly. A star marks what is adsorbed. Each fragment is alone in its cell on a clean face, where a film that grows is crowded and rough. Energies are electronic, with no zero-point energy unless they say so. Against 15 barriers of small molecules on Ru, Rh, Ir and NiAl, derived from measurements (three are those of functionals that match molecular beams, one of them RPBE), the mean absolute error was 0.41 eV (46% of the mean size) in rev-vdW-DF2, 0.50 (55%) in r²SCAN+rVV10, 0.35 (39%) in optB88-vdW and 0.16 (18%) in RPBE. On average rev-vdW-DF2 put the 7 from the gas 0.56 eV (77%) too low, the 5 splittings on the surface 0.29 eV (31%) too low and the 3 recombinations 0.28 eV (22%) too high. In rev-vdW-DF2, 29 differences between them of over 0.2 eV (0.87 on average) were 58% off, and 86% had the right sign. So rev-vdW-DF2 missed our pass mark (0.2 eV and 25%, with differences under 50% off and 85% right in sign). RPBE met it. Trends between faces are barely tested. No measured case had a halogen, a precursor or a large ligand, or was on Mo or a silicide. In all 26 whole reactions that were checked against tabulated enthalpies (of metal halides, carbonyls and RuO₄), all four methods put the way from the gaseous precursor to the film too far uphill, by a mean 1.6 to 1.9 eV a molecule (47% to 57% of the mean size). Their spread doesn't show this error, and how it's shared among the steps is unknown."], "members": [{"member": "Al₃Ti(110)", "rev-vdW-DF2": 1.07, "r²SCAN+rVV10": 0.98, "optB88-vdW": 1.08, "RPBE": 0.76}, {"member": "C49-TiSi₂(021)", "note": "TiF2* moves an atom of the slab by 1.24 Å, so it doesn't simply lie on the face as that was cut.", "rev-vdW-DF2": 0.59, "r²SCAN+rVV10": 0.6, "optB88-vdW": 0.65, "RPBE": 0.39}, {"member": "C54-TiSi₂(111)", "rev-vdW-DF2": 0.35, "r²SCAN+rVV10": 0.41, "optB88-vdW": 0.35, "RPBE": 0.34}, {"member": "C54-TiSi₂(131)", "note": "On a rigid slab the saddle has no imaginary mode, so its lowest one is left out of the rates. The top moves an atom of the slab by 1.02 Å, so it doesn't simply lie on the face as that was cut.", "rev-vdW-DF2": 1.18, "r²SCAN+rVV10": 1.09, "optB88-vdW": 1.11, "RPBE": 1.21}, {"member": "TiN(100)", "rev-vdW-DF2": 1.56, "r²SCAN+rVV10": 1.68, "optB88-vdW": 1.56, "RPBE": 1.32}, {"member": "Ti₅Si₃(0001)", "note": "TiF2* has no spin in r²SCAN+rVV10, which would make the slab a stronger magnet. Its energy includes rev-vdW-DF2's change with spin less the clean slab's, of -0.02 eV. TiF2* had the program's warning on its electronic state: unconfirmed state. TiF* has no spin in r²SCAN+rVV10, which would make the slab a stronger magnet. Its energy includes rev-vdW-DF2's change with spin less the clean slab's, of -0.07 eV. F* has no spin in r²SCAN+rVV10, which would make the slab a stronger magnet. Its energy includes rev-vdW-DF2's change with spin less the clean slab's, of -0.04 eV. F* had the program's warning on its electronic state: changed order, unconfirmed state. The top has no spin in r²SCAN+rVV10, which would make the slab a stronger magnet. Its energy includes rev-vdW-DF2's change with spin less the clean slab's, of -0.03 eV. The top had the program's warning on its electronic state: unconfirmed state.", "rev-vdW-DF2": 0.7, "r²SCAN+rVV10": 0.78, "optB88-vdW": 0.7, "RPBE": 0.62}, {"member": "γ-TiAl(110)", "note": "TiF2* has a moment, but r²SCAN+rVV10 would make the whole slab a magnet. So that method ran without spin, and its energy includes rev-vdW-DF2's change with spin, of -0.01 eV. TiF2* has a moment in RPBE that differs from rev-vdW-DF2's by over 2 μB, so that energy may include the slab's own magnetism. TiF* has a moment, but r²SCAN+rVV10 would make the whole slab a magnet. So that method ran without spin, and its energy includes rev-vdW-DF2's change with spin, of -0.01 eV. TiF* has a moment in RPBE that differs from rev-vdW-DF2's by over 2 μB, so that energy may include the slab's own magnetism. The top has a moment, but r²SCAN+rVV10 would make the whole slab a magnet. So that method ran without spin, and its energy includes rev-vdW-DF2's change with spin, of -0.05 eV. The top has a moment in RPBE that differs from rev-vdW-DF2's by over 2 μB, so that energy may include the slab's own magnetism.", "rev-vdW-DF2": 1.14, "r²SCAN+rVV10": 1.35, "optB88-vdW": 1.13, "RPBE": 1.11}], "agreement": {"margin": 0.05, "all methods but RPBE": {"on_each_member's_sign": {"agree": 7, "disagree": 0}, "on_each_pair's_order": {"agree": 17, "disagree": 0, "too_close_to_tell": 4}}, "all methods": {"on_each_member's_sign": {"agree": 7, "disagree": 0}, "on_each_pair's_order": {"agree": 16, "disagree": 1, "too_close_to_tell": 4}}, "r²SCAN+rVV10 against rev-vdW-DF2": {"on_each_member's_sign": {"agree": 7, "disagree": 0}, "on_each_pair's_order": {"agree": 20, "disagree": 0, "too_close_to_tell": 1}, "mean_difference": 0.0429, "mean_absolute_difference_as_percent_of_the_mean_size": 10.0, "mean_absolute_difference_in_changes_between_members_as_percent_of_their_mean_size": 26.5}, "optB88-vdW against rev-vdW-DF2": {"on_each_member's_sign": {"agree": 7, "disagree": 0}, "on_each_pair's_order": {"agree": 17, "disagree": 0, "too_close_to_tell": 4}, "mean_difference": -0.00143, "mean_absolute_difference_as_percent_of_the_mean_size": 2.3, "mean_absolute_difference_in_changes_between_members_as_percent_of_their_mean_size": 8.2}, "RPBE against rev-vdW-DF2": {"on_each_member's_sign": {"agree": 7, "disagree": 0}, "on_each_pair's_order": {"agree": 19, "disagree": 0, "too_close_to_tell": 2}, "mean_difference": -0.12, "mean_absolute_difference_as_percent_of_the_mean_size": 13.7, "mean_absolute_difference_in_changes_between_members_as_percent_of_their_mean_size": 31.4}}}]}